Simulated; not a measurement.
{"formula": "U3Si", "space_group": "Pm-3m", "property": "magnetic ground state among collinear orders", "method": {"name": "r²SCAN", "program": "dft", "known_error": "On compounds of Ce, Yb and the actinides in our tests, it told rightly whether a magnet has a net moment or is an antiferromagnet in 29 of 41, and gave moments to 30 of 43 that have no magnetic order. Its competing phases and elements may have used any of our builds. Put on one zero, their energies agreed within 0.13 meV per atom in nine of ten, but about one magnetic run in fifty ended in another state."}, "notes": ["The moments are spins alone, and a site's is that within a sphere whose radius is about 0.4 of its atom's shortest bond.", "The values with spin–orbit coupling rest on a further run, with no atom moved and the spins started along c. All the others leave it out.", "The polarisation is averaged over about 0.1 eV.", "A measured crystal that otherwise matches it is reported with a distortion to a lower symmetry, which the calculated one lacks.", "A real form can lie above another if it is made at high pressure or temperature. DFT can also misrank two forms, as r²SCAN puts rutile above anatase, and hcp Co above bcc.", "A partly filled 5f shell has several states in r²SCAN, and a calculation can end in one that is up to 0.1 eV per atom above the lowest, with another gap and another ranking of the magnetic orders. In our tests, r²SCAN's volumes for metals with moments on uranium ran from 4% too small to 7% too large.", "The moments on uranium are the spins alone, without the orbital moment, which opposes the spin and is usually as large or larger. The real moments on uranium, and their order, may be quite different, and in many such metals they vanish.", "DFT can miss strong correlation in the 5f bands of uranium, so the real states at the Fermi level may be quite different."], "caution": "Some of these results are doubtful; see the notes after them.", "structure": {"cell": {"a": 4.245}, "sites": [["U", "3c", 0, 0.5, 0.5], ["Si", "1a", 0, 0, 0]], "relaxed_in": "r²SCAN", "starting_structure": "a calculated one from the Materials Project"}, "values": {"magnetic_order": "ferromagnetic", "kind_of_order_is_decided_in_this_method": false, "net_moment_μB_per_formula_unit": 1.63, "magnetisation_T": 0.25, "site_moments_μB": {"U": 0.49}, "spin_polarisation_at_fermi_level_percent": 30, "with_spin_orbit": {"sizes_of_spin_moments_μB": {"U": 0.35}, "net_spin_moment_μB_per_formula_unit": 1.19}, "without_it_on_the_same_k_points": {"sizes_of_spin_moments_μB": {"U": 0.5}, "net_spin_moment_μB_per_formula_unit": 1.68}, "list_of_orders": [{"order": "parallel spins", "energy_meV_per_magnetic_atom": 0}, {"order": "spins opposed in none of the U–U pairs at 3.00 Å and 1/3 at 4.24 Å (0.7 μB on only 2/3 of the U)", "energy_meV_per_magnetic_atom": 4.1}, {"order": "spins opposed in half of the U–U pairs at 3.00 Å and 2/3 at 4.24 Å (0.7 μB on only 2/3 of the U)", "energy_meV_per_magnetic_atom": 6.0}, {"order": "no moments", "energy_meV_per_magnetic_atom": 7.1}]}, "ground_state": {"method": "r²SCAN", "program": "dft", "energy_above_hull_meV_per_atom": 41}, "notes_on_the_results": {"notes": ["By their coarse meshes of k-points, the list's energies can be several meV off.", "Another structure of this formula, one from the Materials Project in space group I4/mmm, lies 38 meV per atom below the crystal.", "The magnetic order is undecided, since the lowest states are too close to rank with confidence. One of them has opposed spins and no net moment, and the values are for another. DFT often gives a metal weak moments that the real one lacks, so this one's may not be real.", "This is the lowest state found from seven collinear starts. The list's distances and energies, per U, are from rougher runs with fewer k-points, on the structure relaxed from parallel spins. With the full k-points, and relaxed only where that promised a gain, the best other state lies 1.6 meV per U higher. The list leaves out further states, from +7.9 up."]}}